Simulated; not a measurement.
{"formula": "Cs2KAgF6", "space_group": "Fm-3m", "property": "phonon spectrum", "method": {"name": "harmonic phonons by finite displacements in r²SCAN", "program": "The DFT code for the forces and phonopy 4.13 for the interpolation, with our own scripts for the force constants and sums", "known_error": "In our tests of r²SCAN on magnetic insulators, mostly with a U, the highest optical frequency at Γ, without any longitudinal shift, was typically 1% from the measured one and at worst 35% (17 crystals), and the entropy, which lacks the spins' part, up to 22% too low (4)."}, "notes": ["The force constants are from frozen waves at 4 distinct wavevectors, on a superlattice that is at least 13 Å across.", "Its magnetic state has less symmetry than its space group, as has any distortion that comes with it, which can split modes, and where it makes two kinds of one named point, the softer is listed.", "The LO–TO splitting is from Born charges and ε∞ found by perturbation theory with PBEsol+U, on the crystal as relaxed in PBEsol+U, with a U of 5 eV on Ag, so the longitudinal modes and the highest frequency are less sure than the rest.", "The optical frequencies at Γ are without the shift of the longitudinal modes.", "The sums over the modes are given whether or not the crystal survives to each temperature, and leave out anharmonicity, thermal expansion and the spins' part.", "An instability between the calculated wavevectors could be missed, as could a weak one to a uniform strain.", "The Debye temperature is that of a Debye spectrum with the same mean frequency, and can lie far from the usual one, which rests on the sound waves.", "The dispersion's lines are in the reciprocal axes of the conventional cell, and run from Γ up to the wave that doubles the primitive cell. A point with * is interpolated, which is least sure for the lowest branches, and can make a real mode imaginary. At ζ = 0 the longitudinal modes have their shift for that direction. The moments make some equivalent directions unlike. Each line is only one of those, and its indices don't say which.", "The remaining notes are on the crystal's structure and ground state.", "r²SCAN can choose the wrong magnetic order, or give one to a crystal that really has none."], "caution": "The crystal's structure or ground state is in some doubt; see the notes after the results.", "values": {"has_imaginary_modes": false, "highest_frequency_cm-1": 477, "optical_frequencies_at_gamma_cm-1": [47, 47, 47, 58, 58, 58, 69, 69, 69, 142, 142, 142, 160, 160, 160, 170, 170, 170, 208, 208, 208, 385, 385, 437, 437, 437, 460], "highest_longitudinal_frequency_at_gamma_cm-1": 472, "frequencies_at_zone_boundary_cm-1": {"X": [46, 46, 46, 53, 55, 55, 58, 58, 74, 74, 75, 83, 147, 147, 149, 159, 159, 160, 160, 160, 197, 211, 211, 234, 385, 407, 437, 437, 444, 456], "L": [49, 49, 50, 50, 56, 56, 60, 66, 66, 83, 83, 104, 139, 150, 150, 158, 158, 159, 165, 165, 196, 196, 202, 217, 390, 390, 434, 434, 458, 477]}, "dispersion_cm-1": {"(ζ, 0, 0)": {"ζ = 0": [0, 0, 0, 47, 47, 47, 58, 58, 58, 69, 69, 88, 142, 142, 142, 160, 160, 170, 170, 170, 189, 208, 208, 210, 385, 385, 437, 437, 460, 472], "ζ = 1/2*": [29, 29, 50, 53, 57, 57, 58, 60, 60, 67, 67, 107, 144, 144, 146, 160, 160, 162, 166, 166, 184, 210, 210, 216, 386, 395, 437, 437, 457, 465], "ζ = 1": [46, 46, 46, 53, 55, 55, 58, 58, 74, 74, 75, 83, 147, 147, 149, 159, 159, 160, 160, 160, 197, 211, 211, 234, 385, 407, 437, 437, 444, 456]}, "(ζ, ζ, 0)": {"ζ = 0": [0, 0, 0, 47, 47, 47, 58, 58, 58, 69, 69, 88, 142, 142, 142, 160, 160, 170, 170, 170, 189, 208, 208, 210, 385, 385, 437, 437, 460, 472], "ζ = 1/2*": [38, 47, 52, 52, 60, 60, 61, 63, 65, 67, 83, 98, 143, 145, 150, 158, 159, 161, 166, 178, 178, 196, 216, 218, 389, 390, 433, 439, 457, 468], "ζ = 1": [46, 46, 46, 53, 55, 55, 58, 58, 74, 74, 75, 83, 147, 147, 149, 159, 159, 160, 160, 160, 197, 211, 211, 234, 385, 407, 437, 437, 444, 456]}, "(ζ, ζ, ζ)": {"ζ = 0": [0, 0, 0, 47, 47, 47, 58, 58, 58, 69, 69, 88, 142, 142, 142, 160, 160, 170, 170, 170, 189, 208, 208, 210, 385, 385, 437, 437, 460, 472], "ζ = 1/4*": [33, 33, 48, 52, 55, 55, 57, 57, 57, 75, 75, 89, 141, 146, 146, 160, 160, 168, 168, 170, 193, 202, 202, 213, 387, 387, 435, 435, 458, 475], "ζ = 1/2": [49, 49, 50, 50, 56, 56, 60, 66, 66, 83, 83, 104, 139, 150, 150, 158, 158, 159, 165, 165, 196, 196, 202, 217, 390, 390, 434, 434, 458, 477]}}, "density_of_states": {"bin_width_cm-1": 25, "percent_of_modes": [0, 8, 25, 6, 0, 10, 16, 5, 8, 1, 0, 0, 0, 0, 0, 6, 0, 7, 6, 0]}, "mean_frequency_cm-1": 179, "mean_frequency_by_element_cm-1": {"Cs": 55, "K": 165, "Ag": 197, "F": 220}, "debye_temperature_of_the_mean_frequency_K": 344, "widest_gap_cm-1": 151, "branch_groups": [{"branches": 12, "range_cm-1": [0, 107], "kinetic_energy_percent": {"Cs": 50, "F": 36, "Ag": 12}}, {"branches": 12, "range_cm-1": [139, 234], "kinetic_energy_percent": {"F": 69, "K": 22}}, {"branches": 2, "range_cm-1": [385, 407], "kinetic_energy_percent": {"F": 98}}, {"branches": 4, "range_cm-1": [433, 477], "kinetic_energy_percent": {"F": 83, "Ag": 16}}], "zero_point_energy_meV_per_atom": 33.4, "vibrational_free_energy_meV_per_atom": {"50 K": 32, "100 K": 27, "200 K": 4, "298 K": -30, "600 K": -174, "1000 K": -424}, "vibrational_entropy_J_per_K_mol_atoms": {"50 K": 6.4, "100 K": 15.2, "200 K": 28.1, "298 K": 36.9, "600 K": 53.5, "1000 K": 66.0}, "isochoric_heat_capacity_J_per_K_mol_atoms": {"50 K": 9.6, "100 K": 15.9, "200 K": 21.0, "298 K": 22.8, "600 K": 24.4, "1000 K": 24.7}, "isochoric_specific_heat_at_298_K_J_per_g_K": 0.434, "mean_on_site_force_constant_N_per_m": {"Cs": 26, "K": 68, "Ag": 377, "F": 77}, "rms_displacement_along_one_axis_at_298_K_Å": {"Cs": 0.148, "K": 0.111, "Ag": 0.095, "F": 0.18}, "rms_displacement_along_one_axis_at_0_K_Å": {"Cs": 0.05, "K": 0.054, "Ag": 0.037, "F": 0.081}}, "structure": {"cell": {"a": 9.211}, "sites": [["Cs", "8c", 0.25, 0.25, 0.25], ["K", "4a", 0, 0, 0], ["Ag", "4b", 0.5, 0.5, 0.5], ["F", "24e", 0.2745, 0, 0]], "relaxed_in": "r²SCAN", "starting_structure": "a measured one from the Crystallography Open Database"}, "ground_state": {"method": "r²SCAN", "program": "dft", "energy_above_hull_meV_per_atom": 0, "magnetic_order": "antiferromagnetic"}, "notes_on_the_results": {"notes": ["The zone's boundary is listed only where a wave doubles the cell. The softest mode there has 100% of its kinetic energy on Cs, and moves the atoms mostly along the wavevector. Cs moves furthest.", "The forces are those of its calculated antiferromagnetic order at 0 K.", "The remaining notes are on the crystal's structure and ground state.", "Without a U, the gap in r²SCAN of a compound with moments on an open d shell can be several times too narrow."]}, "run_times": {"this_property": ["r²SCAN single point (20 atoms, 64 k-points, spin-polarised): 30 s on 4 vCPUs (AMD EPYC).", "r²SCAN single point, 34 runs (spin-polarised): from 14 s (20 atoms, 64 k-points) to 39 s (40 atoms, 32 k-points) on 16 vCPUs, summing to 15 min.", "PBEsol+U single point, 2 runs (20 atoms, spin-polarised): 11 s (36 k-points) and 22 s (108 k-points) on 4 vCPUs (AMD EPYC).", "PBEsol+U relaxation (20 atoms, 36 k-points, spin-polarised, 5 steps): 8 s on 16 vCPUs (AMD EPYC).", "PBEsol+U single point with band energies, 2 runs (20 atoms, 108 k-points, spin-polarised): 13 s (bands at 40 k-points) and 17 s (bands at 31 k-points) on 16 vCPUs (AMD EPYC).", "PBEsol+U DFPT permittivity and Born charges with their ground state (20 atoms, 64 k-points, further k-points of its own for the field's response, spin-polarised): 48 s on 16 vCPUs (AMD EPYC).", "phonopy, phonon spectrum and thermal properties from given force constants (10 atoms): 5 s on 4 vCPUs (AMD EPYC).", "phonopy, phonon density of states from given force constants (10 atoms): 3 s on 4 vCPUs (AMD EPYC).", "phonopy, phonon dispersion from given force constants (10 atoms): 1 s on 4 vCPUs (AMD EPYC).", "Together these used 4.5 vCPU-hours."]}}